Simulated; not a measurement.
{"formula": "Sc4AgAu5", "space_group": "P4/mmm", "property": "plasma frequency and Fermi velocity", "method": {"name": "r²SCAN", "program": "The DFT code and BoltzTraP2 26.3.1", "known_error": "In our tests on 28 metals, its plasma frequencies missed the measured ones by 13% in the median and were mostly too high, most of all in the magnets Fe and FeSn, at 1.7 and 2.6 times the measured."}, "notes": ["BoltzTraP2 interpolated the bands from 1810 irreducible k-points. The sums over the Fermi surface are at 300 K, without spin–orbit coupling. The plasma frequency is Drude's, unscreened. All electrons are taken to have one mean free path λ, which isn't calculated. Correlations that make electrons heavier are left out."], "values": {"plasma_frequency_eV": 4.95, "rms_fermi_velocity_1e5_m_per_s": 5.78, "resistivity_times_mean_free_path_1e-16_ohm_m2": 12.1, "lowest_plasma_frequency_eV": 4.81, "highest_plasma_frequency_eV": 5.02, "resistivity_times_mean_free_path_along_best_axis_1e-16_ohm_m2": 11.8, "resistivity_times_mean_free_path_along_worst_axis_1e-16_ohm_m2": 12.6}, "structure": {"cell": {"a": 3.396, "c": 16.42}, "sites": [["Sc", "2g", 0, 0, 0.1903], ["Sc", "2g", 0, 0, 0.3973], ["Ag", "1a", 0, 0, 0], ["Au", "1d", 0.5, 0.5, 0.5], ["Au", "2h", 0.5, 0.5, 0.0968], ["Au", "2h", 0.5, 0.5, 0.2967]], "relaxed_in": "r²SCAN", "starting_structure": "a calculated one from the Alexandria database"}, "ground_state": {"method": "r²SCAN", "program": "dft", "energy_above_hull_meV_per_atom": 51, "magnetic_order": "none"}, "notes_on_the_results": {"notes": ["The plasma frequency is 5.02 eV in the ab plane and 4.81 along c, with a root mean square of 4.95. On their own k-mesh, these sums have 0.53 states per eV and atom at the Fermi level.", "The resistivity times λ is 11.8 × 10⁻¹⁶ Ω m² in the ab plane and 12.6 along c, with a harmonic mean of 12.1."]}, "run_times": {"this_property": ["r²SCAN single point with band energies (10 atoms, 256 k-points, bands at 56 k-points): 27 s on 4 vCPUs (Intel Xeon).", "r²SCAN single point with band energies, 9 runs (10 atoms, 256 k-points): from 12 s (bands at 128 k-points) to 39 s (bands at 320 k-points) on 16 vCPUs, summing to 3.3 min.", "BoltzTraP2, band interpolation and Boltzmann transport, 5 runs (10 atoms, 7 bands): from 10 s (56 irreducible k-points) to 31 s (1,810 irreducible k-points) on 4 vCPUs (AMD EPYC), summing to 76 s.", "Together these used 60 vCPU-minutes."]}}